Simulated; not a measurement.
{"formula": "InZr2(PO4)3", "space_group": "R-3c", "property": "relaxed structure and formation energy", "method": {"name": "r²SCAN", "program": "dft", "known_error": "On oxides and halides in our tests, it missed measured formation enthalpies by 0.07 eV per atom and volumes by 1% on average. Its competing phases and elements may have used any of our builds. Put on one zero, their energies agreed within 0.13 meV per atom in nine of ten, but about one magnetic run in fifty ended in another state."}, "notes": ["A learned potential took the relaxation's first steps, and DFT finished it. No distortion of lower symmetry was looked for, except any that an order of spins or orbitals brings, so the crystal may be unstable against one.", "The hull is built from a list of measured and predicted phases of these elements, in the same method. Most of those were relaxed by a learned potential and then loosely by DFT, which in a few left the potential's cell as it was.", "In our tests the cohesive energies of 22 transition metals missed by 0.4 eV per atom on average, and a compound carries its elements' errors in proportion.", "A label such as O1 counts that element's sites, in the structure's order.", "Through its 6 O, In shares faces with 2 Zr, and corners with 6 P. Through its 6 O, Zr shares a face with 1 In, and corners with 6 P. Through its 4 O, P shares corners with 2 In and 4 Zr.", "Our list of phases has no other structure of this formula, so none was compared.", "The gap in r²SCAN is typically 20 to 30% too narrow, by our tests."], "structure": {"cell": {"a": 8.738, "c": 24.357}, "sites": [["In", "6b", 0, 0, 0], ["Zr", "12c", 0, 0, 0.1506], ["P", "18e", 0.2858, 0, 0.25], ["O", "36f", 0.0261, 0.2005, 0.9019], ["O", "36f", 0.0491, 0.2122, 0.2002]], "relaxed_in": "r²SCAN", "before_relaxation": {"source": "a guess, made by putting other elements into another crystal's structure, and relaxing or resizing it with learned potentials", "space_group": "R-3c", "cell": {"a": 8.743, "c": 24.343}, "sites": [["In", "6b", 0, 0, 0], ["Zr", "12c", 0, 0, 0.1506], ["P", "18e", 0.2849, 0, 0.25], ["O", "36f", 0.027, 0.2017, 0.9014], ["O", "36f", 0.0513, 0.2125, 0.2003]]}}, "values": {"formation_energy_eV_per_atom": -2.809, "energy_above_hull_meV_per_atom": 0, "cohesive_energy_eV_per_atom": 6.03, "band_gap_eV": 4.37, "gap_is_direct": true, "least_direct_gap_eV": 4.37, "density_g_per_cm3": 3.6, "volume_Å3_per_atom": 14.91, "magnetic_order": "none", "dimensions_of_bonding": 3, "is_polar": false, "nearest_neighbours_Å": {"P–O": 1.53, "Zr–O": 2.07, "In–O": 2.9}, "neighbours": {"In": "6 O at 2.90 Å", "Zr": "6 O (3 at 2.07 and 3 at 2.09 Å) [ZrO₆ octahedron, angles 86 to 95°]", "P": "4 O at 1.53 Å", "O1": "1 P at 1.53 Å, 1 Zr at 2.09 Å (P–O–Zr 156°) and 1 In at 2.90 Å", "O2": "1 P at 1.53 Å and 1 Zr at 2.07 Å (P–O–Zr 150°)"}, "shortest_distances_of_other_pairs_Å": {"In–Zr": 3.67}, "lowest_mixture_of_other_formulas": [{"formula": "Zr2O(PO4)2", "space_group": "Cmce", "share_of_atoms": 0.722, "formation_energy_eV_per_atom": -3.089, "structure_is_from": "the Materials Project"}, {"formula": "InPO4", "space_group": "Cmcm", "share_of_atoms": 0.25, "formation_energy_eV_per_atom": -2.253, "structure_is_from": "the Materials Project"}, {"formula": "InP", "space_group": "F-43m", "share_of_atoms": 0.028, "formation_energy_eV_per_atom": -0.378, "structure_is_from": "the Materials Project"}], "energy_above_that_mixture_meV_per_atom": -5}, "notes_on_the_results": {"notes": ["The formation energy is relative to tetragonal In, ω-Zr (lower in r²SCAN than its usual form), black P (measured enthalpies usually start from red P or else from white P, which lies higher) and O₂ molecules.", "The relaxed crystal is itself among the listed phases, one built by analogy with a form of NaZr₂P₃O₁₂.", "No moments survive from a start with parallel spins.", "The band gap is direct, at the zone-boundary point k = (0, 0.5, 1). The conduction bands are as low at a point near k = (0.23, 0, 0.6), to within 0.01 eV. Here k is in the reciprocal axes of the conventional cell."]}, "run_times": {"relaxation_and_ground_state": ["The learned potential PET-MAD, first guess at the structure, which DFT may not use (36 atoms): 12 s on 4 vCPUs (AMD EPYC).", "r²SCAN single point (36 atoms, 25 k-points, spin-polarised): 11 s on 16 vCPUs (AMD EPYC).", "r²SCAN relaxation, 2 runs (36 atoms): 13 s (25 k-points, 7 steps) and 24 s (108 k-points, 2 steps) on 16 vCPUs.", "r²SCAN single point with band energies, 3 runs (36 atoms, 25 k-points): from 14 s (bands at 11 k-points) to 19 s (bands at 28 k-points) on 16 vCPUs (AMD EPYC), summing to 50 s.", "Together these used 27 vCPU-minutes."]}}